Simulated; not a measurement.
{"formula": "Mn5Ti(PO4)6", "space_group": "P1", "property": "relaxed structure and formation energy", "method": {"name": "r²SCAN+U (U = 1.7 eV on Mn and 1.4 eV on Ti)", "program": "dft", "known_error": "On oxides and halides with a U in our tests, it missed measured formation enthalpies by 0.03 eV per atom and volumes by 1% on average. Its competing phases and elements may have used any of our builds. Put on one zero, their energies agreed within 0.13 meV per atom in nine of ten, but about one magnetic run in fifty ended in another state."}, "notes": ["A learned potential took the relaxation's first steps, and DFT finished it. No distortion of lower symmetry was looked for, except any that an order of spins or orbitals brings, so the crystal may be unstable against one.", "The hull is built from a list of measured and predicted phases of these elements, in the same method. Most of those were relaxed by a learned potential and then loosely by DFT, which in a few left the potential's cell as it was.", "The energies of the metals with a U, and of O₂, F₂ and Cl₂, each have a shift that is fitted to measured formation enthalpies.", "A label such as Mn1 counts that element's sites, in the structure's order.", "The formation energy is relative to Mn's fitted energy, Ti's fitted energy, black P (measured enthalpies usually start from red P or else from white P, which lies higher) and O₂'s fitted energy.", "In our tests on oxides of divalent Mn or Ni, the gap in r²SCAN with a U was mostly too narrow, by up to 1.8 eV.", "r²SCAN+U can choose the wrong magnetic order, or give one to a crystal that really has none."], "caution": "Some of these results are doubtful; see the notes after them.", "values": {"formation_energy_eV_per_atom": -2.423, "energy_above_hull_meV_per_atom": 37, "band_gap_eV": 0.72, "gap_is_direct": false, "least_direct_gap_eV": 0.83, "density_g_per_cm3": 3.38, "volume_Å3_per_atom": 12.17, "magnetic_order": "ferrimagnetic", "kind_of_order_is_decided_in_this_method": false, "net_moment_μB_per_formula_unit": 13.0, "dimensions_of_bonding": 3, "is_polar": true, "nearest_neighbours_Å": {"P–O": 1.49, "Mn–O": 1.86, "Ti–O": 1.86}, "neighbours": {"Mn1": "6 O at 1.89 to 2.28 Å [MnO₆ octahedron, uneven bonds, angles 77 to 101°]", "Mn2 and Mn4": "6 O at 2.10 to 2.34 Å", "Mn3": "6 O at 1.86 to 1.95 Å [MnO₆ octahedron, angles 80 to 97°]", "Mn5": "6 O (5 at 1.88 to 2.03 and 1 at 2.29 Å) [MnO₆ octahedron, uneven bonds, angles 78 to 102°]", "Ti": "6 O at 1.86 to 2.01 Å [TiO₆ octahedron, angles 80 to 96°]", "P1, P2, P3, P4, P5 and P6": "4 O at 1.49 to 1.57 Å", "O1, O2, O3, O10, O11, O12, O13, O14 and O15": "1 P at 1.49 to 1.53 Å and 1 Mn at 1.86 to 2.04 Å (P–O–Mn 150 to 157°)", "O4, O5, O6, O17, O18, O19 and O20": "1 P at 1.54 to 1.57 Å and 2 Mn (1 at 1.93 to 1.97 and 1 at 2.20 to 2.31 Å)", "O7, O8 and O9": "1 P at 1.55 to 1.56 Å, 1 Ti at 2.00 to 2.01 Å and 1 Mn at 2.21 to 2.34 Å", "O16 and O21": "1 P at 1.52 Å and 2 Mn at 2.10 to 2.29 Å", "O22, O23 and O24": "1 P at 1.53 to 1.54 Å and 1 Ti at 1.86 to 1.88 Å (P–O–Ti 153 to 158°)"}, "shortest_distances_of_other_pairs_Å": {"Mn–Mn": 3.01, "Mn–Ti": 3.04}, "lowest_mixture_of_other_formulas": [{"formula": "MnPO4", "space_group": "P2_1/c", "share_of_atoms": 0.632, "formation_energy_eV_per_atom": -2.34, "structure_is_by_analogy": true}, {"formula": "MnTi4(PO4)6", "space_group": "R-3", "share_of_atoms": 0.243, "formation_energy_eV_per_atom": -2.8, "structure_is_from": "the Materials Project"}, {"formula": "Mn2P2O7", "space_group": "C2/m", "share_of_atoms": 0.102, "formation_energy_eV_per_atom": -2.459}, {"formula": "Mn7O8(PO4)", "space_group": "I4_1/acd", "share_of_atoms": 0.023, "formation_energy_eV_per_atom": -2.173, "structure_is_by_analogy": true}], "energy_above_that_mixture_meV_per_atom": 37}, "structure": {"cell": {"a": 8.374, "b": 8.447, "c": 8.545, "alpha": 119.58, "beta": 118.69, "gamma": 90.01}, "sites": [["Mn", "1a", 0, 0, 0], ["Mn", "1a", 0.0651, 0.3502, 0.7042], ["Mn", "1a", 0.4963, 0.4972, 0.9917], ["Mn", "1a", 0.5658, 0.8535, 0.71], ["Mn", "1a", 0.6354, 0.2072, 0.4119], ["Ti", "1a", 0.1315, 0.7124, 0.4178], ["P", "1a", 0.3165, 0.8085, 0.9113], ["P", "1a", 0.3196, 0.3932, 0.2058], ["P", "1a", 0.3239, 0.1117, 0.5079], ["P", "1a", 0.7982, 0.8878, 0.484], ["P", "1a", 0.8127, 0.3113, 0.2011], ["P", "1a", 0.8241, 0.61, 0.9241], ["O", "1a", 0.1311, 0.8428, 0.8913], ["O", "1a", 0.1372, 0.2325, 0.0781], ["O", "1a", 0.1423, 0.0651, 0.3066], ["O", "1a", 0.3049, 0.6119, 0.8886], ["O", "1a", 0.3116, 0.41, 0.0284], ["O", "1a", 0.3153, 0.2789, 0.697], ["O", "1a", 0.3174, 0.7733, 0.7148], ["O", "1a", 0.3223, 0.5895, 0.3699], ["O", "1a", 0.3306, 0.9446, 0.5398], ["O", "1a", 0.497, 0.9642, 0.1096], ["O", "1a", 0.5015, 0.3632, 0.3381], ["O", "1a", 0.5081, 0.1626, 0.526], ["O", "1a", 0.626, 0.7278, 0.2631], ["O", "1a", 0.6308, 0.3492, 0.0782], ["O", "1a", 0.6345, 0.5439, 0.8929], ["O", "1a", 0.7736, 0.9053, 0.6559], ["O", "1a", 0.8038, 0.1175, 0.0287], ["O", "1a", 0.8069, 0.7762, 0.8929], ["O", "1a", 0.823, 0.0823, 0.5079], ["O", "1a", 0.8288, 0.3031, 0.3843], ["O", "1a", 0.8575, 0.4517, 0.7637], ["O", "1a", 0.9865, 0.8461, 0.5162], ["O", "1a", 0.9922, 0.4701, 0.3128], ["O", "1a", 0.9941, 0.6831, 0.1522]], "relaxed_in": "r²SCAN+U (U = 1.7 eV on Mn and 1.4 eV on Ti)", "before_relaxation": {"source": "a calculated one from the Materials Project", "space_group": "P1", "cell": {"a": 8.491, "b": 8.556, "c": 8.639, "alpha": 119.59, "beta": 118.71, "gamma": 90.11}, "sites": [["Mn", "1a", 0, 0, 0], ["Mn", "1a", 0.0662, 0.352, 0.707], ["Mn", "1a", 0.4978, 0.4984, 0.9931], ["Mn", "1a", 0.5648, 0.8542, 0.7073], ["Mn", "1a", 0.6344, 0.2081, 0.413], ["Ti", "1a", 0.1299, 0.7119, 0.4176], ["P", "1a", 0.3152, 0.8094, 0.9109], ["P", "1a", 0.3185, 0.3944, 0.2073], ["P", "1a", 0.3226, 0.1099, 0.5066], ["P", "1a", 0.8004, 0.8902, 0.4868], ["P", "1a", 0.8112, 0.3109, 0.2011], ["P", "1a", 0.8247, 0.6101, 0.9241], ["O", "1a", 0.1295, 0.842, 0.8874], ["O", "1a", 0.1364, 0.2353, 0.0812], ["O", "1a", 0.1429, 0.0613, 0.3036], ["O", "1a", 0.3017, 0.6131, 0.887], ["O", "1a", 0.3083, 0.4088, 0.0279], ["O", "1a", 0.3101, 0.2768, 0.691], ["O", "1a", 0.3176, 0.7759, 0.7161], ["O", "1a", 0.3213, 0.5901, 0.3713], ["O", "1a", 0.3294, 0.9441, 0.539], ["O", "1a", 0.4938, 0.9645, 0.1112], ["O", "1a", 0.5, 0.3656, 0.3396], ["O", "1a", 0.5073, 0.1619, 0.5276], ["O", "1a", 0.6268, 0.7338, 0.268], ["O", "1a", 0.6286, 0.3453, 0.0783], ["O", "1a", 0.6358, 0.5402, 0.889], ["O", "1a", 0.7787, 0.9067, 0.6599], ["O", "1a", 0.803, 0.1182, 0.029], ["O", "1a", 0.8064, 0.7769, 0.8948], ["O", "1a", 0.8264, 0.0855, 0.5135], ["O", "1a", 0.8291, 0.3025, 0.3847], ["O", "1a", 0.8584, 0.4541, 0.7632], ["O", "1a", 0.9861, 0.8466, 0.5139], ["O", "1a", 0.9884, 0.4721, 0.3133], ["O", "1a", 0.9937, 0.6811, 0.1518]]}}, "notes_on_the_results": {"notes": ["Through their 6 O, Mn1, Mn3 and Mn5 each share a face with 1 Mn, and corners with 6 P. Through its 6 O, Mn2 shares faces with 2 Mn, and corners with 6 P. Through its 6 O, Mn4 shares faces with 1 Mn and 1 Ti, and corners with 6 P. Through its 6 O, Ti shares a face with 1 Mn, and corners with 6 P. Through its 4 O, each P shares corners with 5 Mn and 1 Ti.", "No other structure of this formula was found to lie lower.", "The magnetic order is undecided, since the lowest states are too close to rank with confidence.", "Occupations of the d shells' natural orbitals, out of 1 for each spin, with U = 1.7 eV on Mn and 1.4 eV on Ti: Mn1, majority 1.00, 0.99 × 2, 0.97, 0.40 and minority 0.22, 0.14, 0.08, 0.07, 0.06; Mn2, majority 1.00 × 2, 0.99 × 2, 0.98 and minority 0.08, 0.06, 0.02 × 3; Mn3, majority 0.99 × 3, 0.50, 0.47 and minority 0.28, 0.27, 0.14, 0.13, 0.10; Mn4, majority 1.00 × 2, 0.99 × 3 and minority 0.08, 0.06, 0.02 × 2, 0.01. Other sites are left out.", "The electrons with a U may settle in several states, and this is the lowest that a search found in this cell.", "The band gap is indirect, from the zone-boundary point k = (0.5, 0, 0) to the zone-boundary point k = (0, 0, 0.5). Both edges of the gap belong to the majority spin. The least direct gap within one spin lies at the zone-boundary point k = (0, 0, 0.5). Here k is in the reciprocal axes of the conventional cell."]}, "run_times": {"relaxation_and_ground_state": ["The learned potential PET-OMat, first guess at the structure, which DFT may not use (36 atoms): 21 s on 4 vCPUs (AMD EPYC).", "r²SCAN+U single point, 60 runs (spin-polarised): from 22 s (36 atoms, 3×3×3 k-mesh, light settings) to 4.4 min (72 atoms, 72 k-points) on 16 vCPUs, summing to 64 min.", "r²SCAN+U search for the lowest filling of the orbitals, 2 runs (36 atoms, 8 k-points, spin-polarised, light settings): 53 s to 2.5 min each on 4 vCPUs (AMD EPYC).", "r²SCAN+U relaxation, 5 runs (spin-polarised): from 61 s (36 atoms, 3×3×3 k-mesh, 7 steps) to 2.3 min (72 atoms, 12 k-points, 7 steps) on 16 vCPUs (AMD EPYC), summing to 8.0 min.", "r²SCAN+U single point with band energies, 3 runs (36 atoms, 144 k-points, spin-polarised): from 2.0 min (bands at 15 k-points) to 6.1 min (bands at 230 k-points) on 16 vCPUs (AMD EPYC), summing to 11 min.", "Together these used 22 vCPU-hours."]}}